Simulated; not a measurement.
{"formula": "Nb2PtGa", "space_group": "Pmmm", "property": "relaxed structure and formation energy", "method": {"name": "r²SCAN", "program": "our DFT code", "known_error": "On alloys and other crystals with few anions or none in our tests, it missed measured formation enthalpies by 0.05 eV per atom and volumes by 1.5% on average. Its competing phases and elements may have used any of our builds. Put on one zero, their energies agreed within 0.13 meV per atom in nine of ten, but about one magnetic run in fifty ended in another state."}, "notes": ["A learned potential took the relaxation's first steps, and DFT finished it. No distortion of lower symmetry was looked for, except any that an order of spins or orbitals brings, so the crystal may be unstable against one.", "The values with spin–orbit coupling rest on a further run, with no atom moved. All the others leave it out.", "The hull is built from a list of measured and predicted phases of these elements, in the same method. Most of those were relaxed by a learned potential and then loosely by DFT, which in a few left the potential's cell as it was.", "In our tests the cohesive energies of 22 transition metals missed by 0.4 eV per atom on average, and a compound carries its elements' errors in proportion.", "The states at the Fermi level are averaged over about 0.1 eV.", "The formation energy is relative to bcc Nb, fcc Pt and α-Ga.", "Our list of phases has no other structure of this formula, so none was compared."], "values": {"formation_energy_eV_per_atom": -0.523, "energy_above_hull_meV_per_atom": 81, "cohesive_energy_eV_per_atom": 5.87, "band_gap_eV": 0.0, "states_at_fermi_level_per_eV_per_atom": 0.66, "unenhanced_sommerfeld_coefficient_mJ_per_K2_per_mol_of_atoms": 1.55, "density_g_per_cm3": 11.53, "volume_Å3_per_atom": 16.23, "magnetic_order": "none", "formation_energy_with_spin_orbit_eV_per_atom": -0.522, "band_gap_with_spin_orbit_eV": 0.0, "states_at_fermi_level_with_spin_orbit_per_eV_per_atom": 0.64, "dimensions_of_bonding": 3, "is_polar": false, "nearest_neighbours_Å": {"Nb–Nb": 2.75, "Pt–Ga": 2.78}, "neighbours": {"Nb": "4 Nb (1 at 2.75, 1 at 2.82 and 2 at 2.83 Å), 4 Ga at 2.85 Å and 4 Pt at 2.87 Å [cuboctahedron]", "Pt": "2 Ga at 2.78 Å, 2 Pt at 2.83 Å and 8 Nb at 2.87 Å [cuboctahedron]", "Ga": "2 Pt at 2.78 Å, 2 Ga at 2.83 Å and 8 Nb at 2.85 Å [cuboctahedron]"}, "lowest_mixture_of_other_formulas": [{"formula": "Nb3Ga2", "space_group": "P4/mbm", "share_of_atoms": 0.417, "formation_energy_eV_per_atom": -0.449, "structure_is_from": "the Materials Project"}, {"formula": "NbPt", "space_group": "P4/mmm", "share_of_atoms": 0.333, "formation_energy_eV_per_atom": -0.71, "structure_is_by_analogy": true}, {"formula": "NbPtGa", "space_group": "F-43m", "share_of_atoms": 0.25, "formation_energy_eV_per_atom": -0.723, "structure_is_from": "Alexandria"}], "energy_above_that_mixture_meV_per_atom": 81}, "structure": {"cell": {"a": 2.825, "b": 4.129, "c": 5.563}, "sites": [["Nb", "2q", 0, 0, 0.2532], ["Pt", "1f", 0.5, 0.5, 0], ["Ga", "1h", 0.5, 0.5, 0.5]], "relaxed_in": "r²SCAN", "before_relaxation": {"source": "a calculated one from the Alexandria database", "space_group": "Pmmm", "cell": {"a": 2.855, "b": 4.189, "c": 5.55}, "sites": [["Nb", "2q", 0, 0, 0.2532], ["Pt", "1f", 0.5, 0.5, 0], ["Ga", "1h", 0.5, 0.5, 0.5]]}}, "repeats": [{"of": "relaxation and ground state", "report": ["VASP relaxed Nb₂PtGa again in r²SCAN, from our DFT code's structure but with its own starting spins, with VASP's own PAW files and energies of the elements. Our DFT code's values are in brackets.", "It has space group Pmmm, with a = 2.826 Å (2.825 Å), b = 4.126 Å (4.129 Å), c = 5.569 Å (5.563 Å).", "Formation energy: −0.524 eV per atom (−0.523).", "Volume: 16.23 Å³ per atom (16.23).", "Gap: 0.00 eV (0.00)."], "run_times": {"this_calculation": ["The learned potential PET-OMat, finite-difference Hessian to precondition DFT's relaxation, 2 runs (4 atoms): 9 to 11 s each on 4 vCPUs (AMD EPYC)."]}}], "notes_on_the_results": {"notes": ["No lower state came from starting with parallel or opposed spins."]}, "run_times": {"relaxation_and_ground_state": ["The learned potential PET-MAD, first guess at the structure, which DFT may not use (4 atoms): 9 s on 4 vCPUs (AMD EPYC).", "Our DFT code, r²SCAN single point, 19 runs: from 7 s (4 atoms, 140 k-points, spin-polarised) to 28 s (8 atoms, 270 k-points, spin-polarised, light settings) on 4 vCPUs (Intel Xeon), summing to 5.1 min.", "Our DFT code, r²SCAN relaxation (4 atoms, 600 k-points, 6 steps): 20 s on 4 vCPUs (Intel Xeon).", "Our DFT code, r²SCAN relaxation (4 atoms, 3,240 k-points, 6 steps): 8 s on 16 vCPUs (AMD EPYC).", "Our DFT code, r²SCAN single point with band energies (4 atoms, 672 k-points, bands at 540 k-points): 23 s on 4 vCPUs (Intel Xeon).", "Our DFT code, r²SCAN single point with density of states (4 atoms, 2,592 k-points): 40 s on 4 vCPUs (Intel Xeon).", "Our DFT code, r²SCAN+SOC single point with density of states (4 atoms, 2,592 k-points): 36 s on 16 vCPUs (Intel Xeon).", "Together these used 38 vCPU-minutes."]}}